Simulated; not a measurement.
{"formula": "Sr2Ga", "space_group": "I4/mmm", "property": "orbital make-up of the electronic states", "method": {"name": "r²SCAN+rVV10, with Löwdin's projections of the states", "program": "our DFT code", "known_error": "In our tests on 61 crystals, our DFT code and VASP agreed within 0.05 eV on a centre and 1 point on a share nine times in ten, but another choice of orbitals often changes a share by 10 to 60% of itself, and typically moves a centre by 0.1 eV, or by 0.3 for an early metal's d and 0.7 for a metal's p."}, "notes": ["Our DFT code projects the states on free atoms' orbitals, made orthogonal by Löwdin's method, and our own script averages over energy, so counts and shares are approximate.", "A shell's centre is the mean energy of the middle 80% of its filled states, over all its element's atoms, and its marks are the means around their 10% and 90% points. Its count includes its share of the bonds, so a formally empty shell has one too.", "Energies are from the Fermi level, and states are counted down to −17 eV. A shell may have gaps between its marks, so its centre is a mean and needn't be a level. Weight in a distant band can pull a mark far out, and the centre too.", "Densities of states are of both spins, and are converged to about 5%, except beside narrow peaks and in dips. Those at the Fermi level are averaged over about 0.1 eV, so beside a steep edge they take in its tail.", "The rest of the states lies in shells that aren't named, such as most elements' outer s, or in no orbital, as between the atoms. Most metals' empty p shells aren't projected on, so their neighbours' counts and shares take in part of that weight.", "The empty d shell of Sr is projected on for the shares, and not for the counts.", "The d shell of Sr is wide enough to take in part of the neighbours' states, so its weight at the Fermi level can be too high."], "caution": "The crystal's structure or ground state is in some doubt; see the notes after the results.", "structure": {"cell": {"a": 3.912, "c": 14.459}, "sites": [["Sr", "4e", 0, 0, 0.3717], ["Ga", "2a", 0, 0, 0]], "relaxed_in": "r²SCAN+rVV10", "starting_structure": "a calculated one from the Alexandria database"}, "values": {"filled_shells": {"Ga 4s": {"electrons_per_atom": 1.7, "centre_eV": -5.76, "lower_mark_eV": -6.6, "upper_mark_eV": -3.1}, "Ga 4p": {"electrons_per_atom": 3.0, "centre_eV": -1.21, "lower_mark_eV": -2.5, "upper_mark_eV": -0.4}}, "states_at_the_fermi_level_per_eV_per_atom": 0.43, "mean_states_per_eV_per_atom_in_ranges_from_the_fermi_level": {"−1.5 to 0 eV": 0.72, "−0.3 to 0 eV": 0.5, "0 to 0.3 eV": 0.59, "0 to 1.5 eV": 0.8}, "shares_at_the_fermi_level_percent": {"Sr 4d": 51, "Ga 4p": 33, "Ga 4s": 2, "the rest": 14}, "states_at_the_fermi_level_per_eV_per_atom_of_its_element": {"Sr 4d": 0.33, "Ga 4s": 0.031, "Ga 4p": 0.42}}, "ground_state": {"method": "r²SCAN+rVV10", "program": "our DFT code", "energy_above_hull_meV_per_atom": null, "magnetic_order": "antiferromagnetic"}, "notes_on_the_results": {"notes": ["Within 1.5 eV of the Fermi level the density of states, per eV and atom and averaged over about 0.1 eV, is highest (1.14) at +0.75 eV. Within 1.5 eV of the Fermi level it is lowest (0.40) at −0.05 eV.", "The remaining notes are on the crystal's structure and ground state.", "The spin density's absolute value adds up to 0.78 μB per formula unit, and the moments within atomic spheres, without their signs, to 0.24. Before it's relaxed, this state lies 3.3 meV per atom below the one without spin, and 3.5 on a finer k-mesh. Another pattern of the spins is too close in energy to rank, so the pattern is in doubt, and with it the bands near the Fermi level. DFT often gives a metal weak moments that the real one lacks, so this one's may not be real.", "In its magnetic order, a distortion strains the crystal by up to 0.3%, which is averaged out in the structure that is given.", "The energy above the hull has no value, since the competing phases weren't searched for spins that no one atom holds, which could lower them too. The crystal's state without spin lies at least 39 meV per atom above the hull, by our list of measured and predicted phases in the same method, and perhaps much more. Another structure of this formula, one from Alexandria in space group C2/m, lies 26 meV per atom below the crystal's state without spin."]}, "run_times": {"this_property": ["Our DFT code, r²SCAN+rVV10 single point with density of states, 2 runs (6 atoms, 7×7×7 k-mesh, 2,028-point k-mesh for the density of states, spin-polarised): 5.0 to 6.1 min each on 4 vCPUs (Intel Xeon).", "Our DFT code, r²SCAN+rVV10 single point with density of states, 2 runs (6 atoms, 7×7×7 k-mesh, 2,028-point k-mesh for the density of states, spin-polarised): 4.8 to 5.2 min each on 16 vCPUs (Intel Xeon).", "Together these used 3.4 vCPU-hours.", "Of these, the runs added for the analysis of the shells (methods run: r²SCAN+rVV10) used 1.7 vCPU-hours.", "Of these, the runs added for the analysis of the Fermi level (methods run: r²SCAN+rVV10) used 1.7 vCPU-hours.", "A calculation may also rest on runs that weren't added for it."]}}